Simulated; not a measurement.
{"fragment": "Cl", "formula": "Cl", "covered_by": "I*, 7 in the cell, or 6.1 a nm²", "face": "NiSi₂(111)", "about": "Part of a network of reactions for the thermal atomic layer deposition of NiSi2 on itself. The slab was cut from the crystal at rev-vdW-DF2's lattice (a = 5.437 Å), and is 10.9 Å thick, with its lowest 50% of atoms held and Si outermost. In rev-vdW-DF2 it had the lowest surface energy of 18 endings of 9 low-index faces that aren't polar, each in its smallest cell, at chemical potentials midway between those of the film's equilibria with its two neighbouring solids. In rev-vdW-DF2's tests of this slab with Cl, CO and an adatom, a finer k-mesh than the energies' moved an energy of adsorption by up to 0.02 eV (2.5%), a wider cell (where the site was the same) by 0.009 eV (1.1%), and more held layers by 0.01 eV (1.2%), where the percentages are of those energies' mean size.", "method": "Plane-wave PAW DFT in our DFT code. rev-vdW-DF2 made the structures and vibrations, from starts that learned potentials proposed, and r²SCAN+rVV10, optB88-vdW and RPBE are single points on those structures. optB88-vdW is close kin to rev-vdW-DF2, so their agreement shows little. RPBE has no dispersion, so it binds large fragments too weakly, to the slab and to each other. A star marks what is adsorbed. Energies are electronic, with no zero-point energy unless they say so. PET-MAD ran with D3 dispersion. The slab is Ni36Si72, with its lowest 54 atoms held, in a cell of 1.15 nm² by 27.5 Å, with a dipole correction. Its k-mesh is 2×2 shifted for structures and 3×3 shifted for energies, which are extrapolated from a Gaussian smearing of 0.2 eV. Each energy had a search for lower electronic states. rev-vdW-DF2's also tested for a magnet, and the other methods have spin only where it found one. In a bond or a structure the slab's atoms are marked (s) and the layer's (l), and z is from the slab's highest atom under the layer alone. Atoms count as bonded within 1.22 times the sum of their covalent radii plus 0.1 Å, and hollows of different stacking aren't told apart. Wavenumbers are with the slab held still, so by the reduced mass the stretch of a bond to one of its atoms is too low, by up to about half where that atom is much the lighter. The layer is held still too, so the stretch of a heavy atom's bond to one of its light atoms can be several times too low. The layer's copies are spectators, and whatever the equation names is added to them. Every structure has that same count, which stay whole on the slab but are arranged anew, and its energy is taken against the layer alone, as its own search arranged it, which needn't be the lowest way. What is added can squeeze the spectators into the rest of a small cell, which can cost more than on a wide face at this coverage. Only a metal atom that is added, bare or in a complex, may bond to spectators, and not if one of its ligands is their like. Any other bond to one counts as another species, and so as another step. Whether such a layer would form, or last at a process's temperature, isn't tested here.", "the_layer_alone_in_rev-vdW-DF2": {"copies_by_their_bonds": {"I to 1 Si": 7}}, "known_errors": ["Against 9 binding energies of H, O and small molecules on Ru, Rh and Ir, derived from measurements, the mean absolute error was 0.33 eV (29% of the mean size) in rev-vdW-DF2, 0.49 (43%) in r²SCAN+rVV10, 0.33 (29%) in optB88-vdW and 0.29 (25%) in RPBE. In rev-vdW-DF2, all of them were too strong. RPBE's error is mostly that of NH₃ and two alkanes, which it binds too weakly or not at all. In rev-vdW-DF2, 7 differences between them of over 0.2 eV (0.61 on average) were 25% off, and 100% had the right sign. So rev-vdW-DF2 missed our pass mark (0.2 eV and 25%, with differences under 50% off and 85% right in sign). Trends between faces are barely tested. No measured case had a halogen, a precursor or a large ligand, or was on Mo or a compound.", "That check is of clean faces. Among spectators only two values were checked, water's binding among O on Ru and CO's barrier to burning among O on Rh (with 0.44 of a layer, against the measured 0.5), and the mean absolute error was 0.18 eV (20% of the mean size) in rev-vdW-DF2, 0.33 (37%) in r²SCAN+rVV10, 0.18 (21%) in optB88-vdW and 0.27 (30%) in RPBE. These are too few for a pass.", "A lower arrangement may exist. A fragment that is no step's reactant has seldom had such a start.", "Of 161 random states and tops on covered faces, a search twice as long from another seed found one lower by over 0.1 eV for 29 (18%), by 1.12 eV at most, and only a higher one for 25. It found one for 1 of the 2 that had none.", "In 14 random cases with no spin in the narrower cells, VASP's r²SCAN+rVV10 gave the saddles' heights over their two ends within 0.008 eV of this program's on average (1.0% of their mean size), and 0.04 eV at worst."], "search": "The learned potential PET-MAD relaxed 65 starts, and then 32 changes to the lowest. Some were set aside, as it bonded to a spectator (7 starts). Another learned potential relaxed the lowest again. DFT relaxed 2 of the proposed structures.", "reaction": "Cl(g) → Cl*", "its_energy_eV": {"covered": {"rev-vdW-DF2": -3.27, "r²SCAN+rVV10": -3.43, "optB88-vdW": -3.26, "RPBE": -2.66, "range": "0.77 eV, 24% of their mean size (0.17 eV without RPBE)", "signs": "agree"}, "clean": {"rev-vdW-DF2": -3.57, "r²SCAN+rVV10": -3.67, "optB88-vdW": -3.57, "RPBE": -3.21}}, "rise_from_the_clean_face_eV": {"rev-vdW-DF2": 0.31, "r²SCAN+rVV10": 0.24, "optB88-vdW": 0.31, "RPBE": 0.56, "range": "0.32 eV, 90% of their mean size (0.07 eV without RPBE)", "signs": "agree"}, "in_rev-vdW-DF2": {"bonded": "Cl to 1 Si", "bonded_on_the_clean_face": "Cl to 1 Si", "bonds_to_the_slab_Å": {"Cl1–Si(s)": [2.07]}, "bader_charge_e": -0.73, "work_function_eV": {"the_layer_alone": 5.1, "with_it": 5.07}, "to_the_nearest_spectators_Å": ["Cl1–I(l) 3.71", "Cl1–I(l) 3.72", "Cl1–I(l) 3.79"], "structure_Å": "Cl1 0.00 0.00 2.02; Si(s) -0.06 -0.06 -0.06; I(l) 1.61 -3.31 2.45; I(l) -3.68 -0.27 2.44; I(l) 3.76 -0.09 2.45"}, "run_times": ["a search for a fragment's layers with the learned potential PET-MAD (119 atoms): 1,634 s on 16 vCPUs (AMD EPYC).", "anneals by molecular dynamics, and relaxations with a learned potential, and not DFT (115 atoms): 102 s on one shared H100.", "relaxations with a learned potential, and not DFT, 2 runs (115 to 116 atoms): 1 s each on one shared H100.", "rev-vdW-DF2 relaxation of a slab in our DFT code, 6 runs (115 to 116 atoms): 81 to 203 s each on 16 vCPUs (AMD EPYC, Intel Xeon).", "rev-vdW-DF2 single point on a slab in our DFT code, with a search for lower electronic states, 3 runs (115 to 116 atoms): 27 to 395 s each on 16 vCPUs (AMD EPYC).", "a search for a fragment's poses with the learned potential PET-MAD (109 atoms): 105 s on 16 vCPUs (AMD EPYC).", "a search for a fragment's poses among spectators with the learned potential PET-MAD (116 atoms): 190 s on 16 vCPUs (AMD EPYC).", "r²SCAN+rVV10 single point on a slab in our DFT code, with a search for lower electronic states, 2 runs (115 to 116 atoms): 217 to 269 s each on 16 vCPUs (AMD EPYC, Intel Xeon).", "optB88-vdW single point on a slab in our DFT code, with a search for lower electronic states, 2 runs (115 to 116 atoms): 91 to 168 s each on 16 vCPUs (AMD EPYC, Intel Xeon).", "RPBE single point on a slab in our DFT code, with a search for lower electronic states, 2 runs (115 to 116 atoms): 75 to 80 s each on 16 vCPUs (AMD EPYC, Intel Xeon).", "rev-vdW-DF2 force constants of an adsorbate by finite differences in our DFT code (116 atoms): 189 s on 16 vCPUs (Intel Xeon)."]}